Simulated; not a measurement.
{"formula": "V3Al2", "space_group": "C2/c", "property": "electric field gradients and quadrupole couplings", "method": {"name": "r²SCAN", "program": "dft", "known_error": "In our tests on 74 crystals, 83 quadrupole couplings of various elements lay typically 10% from the measured ones, and within 25% four times in five, though small ones can be far off."}, "notes": ["The gradients are for atoms at rest. Vzz is the tensor's principal value of largest size. A coupling is the size of eQVzz/h, for the isotope's tabulated quadrupole moment Q (Stone, IAEA, INDC(NDS)-0833, 2021). A site's number counts its element's sites in the structure's order."], "caution": "Some of these results are doubtful; see the notes after them.", "values": {"sites": {"V1": {"Vzz_1e21_V_per_m2": -3.98, "asymmetry": 0.87, "isotope": "51V", "quadrupole_coupling_size_MHz": 5.01, "highest_NQR_line_MHz": 0.986}, "V2": {"Vzz_1e21_V_per_m2": -2.17, "asymmetry": 0.32, "isotope": "51V", "quadrupole_coupling_size_MHz": 2.73, "highest_NQR_line_MHz": 0.578}, "Al": {"Vzz_1e21_V_per_m2": 1.03, "asymmetry": 0.49, "Vzz_axis": "at 42° to its shortest bond (to V)", "isotope": "27Al", "quadrupole_coupling_size_MHz": 3.65, "highest_NQR_line_MHz": 1.05}}}, "structure": {"cell": {"a": 9.234, "b": 4.912, "c": 6.616, "beta": 111.62}, "sites": [["V", "4e", 0, 0.1352, 0.25], ["V", "8f", 0.0995, 0.3616, 0.9536], ["Al", "8f", 0.1967, 0.1585, 0.6485]], "relaxed_in": "r²SCAN", "starting_structure": "a calculated one from the Alexandria database"}, "ground_state": {"method": "r²SCAN", "program": "dft", "energy_above_hull_meV_per_atom": 133, "magnetic_order": "none"}, "notes_on_the_results": {"notes": ["By Löwdin's projections, Al's p orbital along the axis of Vzz holds 0.81 electrons, and the two across it 0.88 each on average. These counts move charge from anions to cations, so they compare only between sites with like neighbours, and to about 0.03 electron. In our tests an imbalance of under 0.2 electron followed the gradient poorly.", "At V1 and V2, a coarser mesh of k-points may change the gradient by up to a quarter, or by 0.04 × 10²¹ V/m² where it is small.", "Where the asymmetry is near 1, Vzz's sign and axis say little."]}, "run_times": {"this_property": ["r²SCAN single point with electric field gradients, 2 runs (10 atoms): 12 s (1,470 k-points) and 27 s (3,200 k-points) on 16 vCPUs (AMD EPYC).", "r²SCAN single point (10 atoms, 700 k-points): 13 s on 16 vCPUs (AMD EPYC).", "Together these used 14 vCPU-minutes."]}}